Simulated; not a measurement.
{"formula": "Mg3Pd2Hg3", "space_group": "P-62m", "property": "Bader charges", "method": {"name": "r²SCAN, with Bader's analysis of the density", "program": "our DFT code", "known_error": "In our tests on over 100 crystals, our DFT code's and VASP's mean charges of an element differed by 0.01 e in the median, and by about 0.3 e at most, in perchlorates, where our DFT code's match a calculation with all the electrons."}, "notes": ["A Bader charge is not an oxidation state: in a salt it's usually smaller, and in an alloy it also counts how the atoms share the space.", "Our own script averages the atoms' charges, and gives any maximum of the density on a bond between two like atoms of a non-metal or metalloid to those atoms.", "Electrons between the atoms, as in an electride, count as an atom's unless the density has a maximum there.", "The values leave out spin–orbit coupling."], "structure": {"cell": {"a": 7.341, "c": 3.212}, "sites": [["Mg", "3f", 0.4142, 0, 0], ["Pd", "2d", "1/3", "2/3", 0.5], ["Hg", "3g", 0.7636, 0, 0.5]], "relaxed_in": "r²SCAN", "starting_structure": "a calculated one from the Alexandria database"}, "values": {"mean_charges_e": {"Mg": 1.59, "Pd": -1.43, "Hg": -0.63}, "mean_basin_volumes_Å3": {"Mg": 6.1, "Pd": 25.9, "Hg": 26.6}}, "ground_state": {"method": "r²SCAN", "program": "our DFT code", "energy_above_hull_meV_per_atom": 0, "magnetic_order": "none"}, "run_times": {"this_property": ["Our DFT code, r²SCAN single point with Bader charges (8 atoms, 735 k-points): 33 s on 4 vCPUs (Intel Xeon)."]}}